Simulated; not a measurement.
{"formula": "MgCoGe", "space_group": "P4/nmm", "property": "pair of antisites", "of": {"defect": "Co and Mg on each other's sites", "charge": 0}, "method": {"name": "r²SCAN supercell, relaxed in a fixed cell", "program": "dft", "known_error": "It wasn't checked against measurement; in our tests larger cells changed it by up to 0.52 eV, and may change it by more where the two atoms aren't neighbours or leave their sites."}, "notes": ["Two nearby atoms of unlike elements, from among Co, Ge and Mg, were exchanged in an antiferromagnetic supercell of 48 atoms that repeats every 9.8 Å, and all atoms were relaxed in the fixed cell."], "caution": "Some of these results are doubtful; see the notes after them.", "structure": {"origin_choice": 2, "cell": {"a": 3.858, "c": 6.112}, "sites": [["Mg", "2c", 0.25, 0.25, 0.3182], ["Co", "2a", 0.75, 0.25, 0], ["Ge", "2c", 0.25, 0.25, 0.7757]], "relaxed_in": "r²SCAN", "starting_structure": "a calculated one from the Materials Project"}, "values": {"energy_to_exchange_two_nearby_atoms_eV": 2.39}, "ground_state": {"method": "r²SCAN", "program": "dft", "energy_above_hull_meV_per_atom": 0, "magnetic_order": "antiferromagnetic", "kind_of_order_is_decided_in_this_method": false}, "notes_on_the_results": {"notes": ["Those differ slightly, which adds to the error of any difference between the runs, and can by itself fail a check.", "The cheapest pair is Co–Mg (2.74 Å), whose exchange takes 2.39 eV.", "The mean distance to the atoms that were nearest to each site goes from 2.37 to 2.53 Å with Mg on Co's site (4 Ge) and from 2.77 to 2.74 Å with Co on Mg's site (1 Mg, 3 Co and 5 Ge, which end at 2.59 to 2.93 Å).", "The exchanged atoms' moments: Co −1.9 μB, against −0.3 on its own site. Each is counted in a sphere whose size follows the atom's shortest bond, so part of a change can come from that. It has a net moment of 0.55 μB.", "The final run's finer k-points raised the swap's energy by 0.15 eV, which is included. A learned potential (PET-OMat) gave DFT its first guesses, and found no other low minimum by pushing the atoms around this pair, leaving aside any in which it goes back. Also relaxed: Co–Ge (2.37 Å), 0.18 eV higher; Ge–Mg (2.79 Å), 0.34 eV higher. That comparison is only on the relaxation's coarser k-points.", "The remaining notes are on the crystal's structure and ground state.", "An estimate puts this formula's other structure higher. It rests on a stored DFT result in the DFT code's r²SCAN+rVV10, shifted by a fit to the scale of the DFT code's r²SCAN. Only the shift depends on a structure that a learned potential relaxed.", "The magnetic order is undecided, since the lowest states are too close to rank with confidence. DFT often gives a metal weak moments that the real one lacks, so this one's may not be real."]}, "run_times": {"this_property": ["The learned potential PET-OMat, relaxations of a supercell with an antisite pair (48 atoms, 3 defect positions): 19 s on 16 vCPUs (AMD EPYC).", "r²SCAN relaxation in a fixed cell, 3 runs (48 atoms, 3×3×3 k-mesh, spin-polarised): from 3.0 min (5 steps) to 4.5 min (4 steps) on 16 vCPUs, summing to 11 min.", "r²SCAN relaxation in a fixed cell (48 atoms, 3×3×3 k-mesh, spin-polarised, 5 steps): 22 min on 16 vCPUs (AMD EPYC).", "r²SCAN relaxation in a fixed cell (48 atoms, 3×3×3 k-mesh, spin-polarised, 5 steps): 50 min on 32 vCPUs (Intel Xeon).", "r²SCAN single point, 3 runs (48 atoms, spin-polarised): from 3.2 min (3×3×3 k-mesh) to 5.0 min (192 k-points) on 16 vCPUs, summing to 12 min.", "r²SCAN single point, 2 runs (6 atoms, spin-polarised): 22 s (216 k-points) and 63 s (1,536 k-points) on 4 vCPUs (Intel Xeon).", "r²SCAN relaxation in a fixed cell, with its SCF unconverged (48 atoms, 3×3×3 k-mesh, spin-polarised): 12 min on 16 vCPUs (Intel Xeon).", "Together these used 42 vCPU-hours.", "Its runs, timed or not, include those on the perfect crystal."]}}